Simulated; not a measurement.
{"formula": "C8H5NO5", "space_group": "P2_1/c", "property": "Bader charges", "method": {"name": "r²SCAN+rVV10, with Bader's analysis of the density", "program": "our DFT code", "known_error": "In our tests on over 100 crystals, our DFT code's and VASP's mean charges of an element differed by 0.01 e in the median, and by about 0.3 e at most, in perchlorates, where our DFT code's match a calculation with all the electrons."}, "notes": ["Sites are numbered by element in the order of the structure's list, and are given only where an element's atoms differ by 0.05 e or more.", "A Bader charge is not an oxidation state: in a salt it's usually smaller, and in an alloy it also counts how the atoms share the space.", "Our own script averages the atoms' charges, and gives any maximum of the density on a bond between two like atoms of a non-metal or metalloid to those atoms.", "The remaining notes are on the crystal's structure and ground state.", "In a crystal of molecules, the gap in r²SCAN+rVV10 was typically 35 to 45% narrower than by G₀W₀ in our tests."], "structure": {"cell": {"a": 7.42, "b": 14.047, "c": 7.065, "beta": 99.81}, "sites": [["C", "4e", 0.0127, 0.0779, 0.2834], ["C", "4e", 0.0335, 0.7463, 0.1409], ["C", "4e", 0.0865, 0.6499, 0.1496], ["C", "4e", 0.1278, 0.2346, 0.798], ["C", "4e", 0.1782, 0.0993, 0.2212], ["C", "4e", 0.2327, 0.1942, 0.2317], ["C", "4e", 0.2863, 0.0263, 0.1441], ["C", "4e", 0.382, 0.1679, 0.727], ["H", "4e", 0.0361, 0.5052, 0.2223], ["H", "4e", 0.1178, 0.6988, 0.594], ["H", "4e", 0.3957, 0.1247, 0.6029], ["H", "4e", 0.4165, 0.0512, 0.1052], ["H", "4e", 0.4939, 0.1567, 0.8468], ["O", "4e", 0.209, 0.1489, 0.7852], ["O", "4e", 0.2393, 0.5565, 0.6225], ["O", "4e", 0.3179, 0.5457, 0.1089], ["O", "4e", 0.3285, 0.6899, 0.0022], ["O", "4e", 0.3795, 0.2322, 0.1742], ["N", "4e", 0.2553, 0.6267, 0.0827]], "relaxed_in": "r²SCAN+rVV10", "starting_structure": "a measured one from the Crystallography Open Database"}, "values": {"mean_charges_e": {"C": 0.43, "H": 0.13, "O": -0.88, "N": 0.35}, "charges_of_unlike_sites_e": {"C1": 0.03, "C2": 0.06, "C3": 0.27, "C4": 0.52, "C5": 0.05, "C6": 0.55, "C7": 1.05, "C8": 0.89, "H1": 0.15, "H2": 0.18, "H3": 0.13, "H4": 0.06, "H5": 0.12, "O1": -1.12, "O2": -1.18, "O3": -0.51, "O4": -0.49, "O5": -1.11}, "mean_basin_volumes_Å3": {"C": 8.5, "H": 5.5, "O": 15.4, "N": 7.6}}, "ground_state": {"method": "r²SCAN+rVV10", "program": "our DFT code", "energy_above_hull_meV_per_atom": 462, "magnetic_order": "none"}, "notes_on_the_results": {"notes": ["The remaining notes are on the crystal's structure and ground state.", "Its volume ends 5% smaller than in the measured structure from which it began. The calculation leaves out thermal and zero-point expansion."]}, "run_times": {"this_property": ["Our DFT code, r²SCAN+rVV10 single point with Bader charges (76 atoms, 60 k-points): 66 s on 16 vCPUs (Intel Xeon)."]}}